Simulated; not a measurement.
{"formula": "La5Ge2C2", "space_group": "Pbam", "property": "phonon spectrum", "method": {"name": "harmonic phonons by finite displacements in r²SCAN", "program": "The DFT code for the forces and phonopy 4.13 for the interpolation, with our own scripts for the force constants and sums", "known_error": "In our tests on crystals that r²SCAN makes magnetic metals, the highest optical frequency at Γ, without any longitudinal shift, was typically 4% from the measured one and at worst 19% (12 crystals), but it gave a stable ferromagnet (hcp Co) a large imaginary mode in two programs."}, "notes": ["The force constants are from frozen waves at 12 distinct wavevectors, on a superlattice that is at least 16 Å across.", "The k-mesh stands for a supercell 42 Å across, and not the 48 or more that we aim at in a metal, to keep within our limits on one calculation's memory and time. The softest waves were calculated again with more k-points.", "The electrons are smeared by 0.15 eV, which weakens any anomaly that comes from the Fermi surface.", "The sums over the modes are given whether or not the crystal survives to each temperature, and leave out anharmonicity, thermal expansion, the electrons' part and the spins' part.", "The k-points can move a metal's low modes far: in our tests a denser mesh raised one by half in one metal, and made a large imaginary one real in another.", "The spectrum is that of this magnetic state, and weak moments that the real metal lacks could hide an instability.", "An instability that the Fermi surface causes between the calculated wavevectors could be missed, as could a weak one to a uniform strain.", "The Debye temperature is that of a Debye spectrum with the same mean frequency, and can lie far from the usual one, which rests on the sound waves.", "The dispersion's lines are in the reciprocal axes of the conventional cell, and run from Γ up to the wave that doubles the primitive cell. A point with * is interpolated, which is least sure for the lowest branches, and can make a real mode imaginary.", "Wavevectors q are in the reciprocal axes of the conventional cell.", "The remaining notes are on the crystal's structure and ground state.", "r²SCAN can give a metal moments that are too large, or that the real one lacks, and can choose the wrong order."], "caution": "Some of these results are doubtful; see the notes after them.", "structure": {"cell": {"a": 8.242, "b": 12.995, "c": 4.321}, "sites": [["La", "2a", 0, 0, 0], ["La", "4g", 0.1768, 0.289, 0], ["La", "4h", 0.1648, 0.5623, 0.5], ["Ge", "4h", 0.0417, 0.8281, 0.5], ["C", "4g", 0.0422, 0.4542, 0]], "relaxed_in": "r²SCAN", "starting_structure": "a measured one from the Crystallography Open Database"}, "values": {"has_imaginary_modes": false, "highest_frequency_cm-1": 1244, "optical_frequencies_at_gamma_cm-1": [31, 36, 45, 52, 55, 59, 61, 61, 71, 76, 79, 79, 84, 86, 88, 89, 89, 90, 91, 105, 112, 114, 124, 127, 131, 134, 136, 137, 138, 138, 139, 140, 140, 140, 140, 142, 144, 151, 154, 163, 181, 318, 321, 340, 354, 450, 455, 461, 463, 1230, 1231], "frequencies_at_zone_boundary_cm-1": {"q = (0, 1/2, 0)": [21, 21, 32, 32, 45, 45, 49, 49, 55, 55, 64, 64, 79, 79, 83, 83, 85, 85, 87, 87, 92, 92, 110, 110, 117, 117, 131, 131, 134, 134, 138, 138, 138, 138, 139, 139, 140, 140, 144, 144, 152, 152, 175, 175, 319, 319, 345, 345, 452, 452, 466, 466, 1229, 1229], "q = (1/2, 0, 0)": [30, 30, 47, 47, 48, 48, 52, 52, 60, 60, 71, 71, 73, 73, 74, 74, 88, 88, 91, 91, 95, 95, 97, 97, 116, 116, 130, 130, 133, 133, 137, 137, 137, 137, 139, 139, 142, 142, 146, 146, 156, 156, 241, 241, 320, 320, 350, 350, 453, 453, 464, 464, 1231, 1231], "q = (1/2, 1/2, 0)": [36, 36, 43, 43, 50, 50, 53, 53, 57, 57, 60, 60, 82, 82, 85, 85, 86, 86, 87, 87, 95, 95, 99, 99, 114, 114, 128, 128, 137, 137, 137, 137, 138, 138, 138, 138, 140, 140, 142, 142, 156, 156, 241, 241, 320, 320, 349, 349, 453, 453, 468, 468, 1230, 1230], "q = (0, 0, 1/2)": [38, 41, 62, 67, 68, 71, 73, 77, 84, 84, 86, 87, 90, 90, 95, 96, 98, 98, 98, 99, 107, 109, 111, 112, 115, 116, 117, 121, 121, 124, 126, 130, 137, 138, 141, 148, 148, 148, 160, 162, 163, 166, 202, 210, 367, 373, 375, 383, 406, 412, 458, 468, 1238, 1239], "q = (0, 1/2, 1/2)": [41, 41, 62, 62, 74, 74, 76, 76, 80, 80, 85, 85, 92, 92, 94, 94, 98, 98, 101, 101, 107, 107, 113, 113, 114, 114, 119, 119, 123, 123, 128, 128, 137, 137, 142, 142, 149, 149, 161, 161, 165, 165, 206, 206, 370, 370, 377, 377, 409, 409, 467, 467, 1238, 1238], "q = (1/2, 0, 1/2)": [52, 52, 65, 65, 74, 74, 78, 78, 84, 84, 86, 86, 87, 87, 95, 95, 99, 99, 103, 103, 104, 104, 108, 108, 111, 111, 116, 116, 126, 126, 133, 133, 137, 137, 144, 144, 147, 147, 161, 161, 163, 163, 210, 210, 369, 369, 387, 387, 410, 410, 463, 463, 1244, 1244], "q = (1/2, 1/2, 1/2)": [53, 53, 64, 64, 74, 74, 76, 76, 82, 82, 84, 84, 92, 92, 98, 98, 98, 98, 99, 99, 105, 105, 108, 108, 114, 114, 114, 114, 126, 126, 135, 135, 136, 136, 142, 142, 148, 148, 161, 161, 163, 163, 210, 210, 369, 369, 386, 386, 410, 410, 466, 466, 1243, 1243]}, "dispersion_cm-1": {"(ζ, 0, 0)": {"ζ = 0": [0, 0, 0, 31, 35, 45, 52, 55, 59, 61, 61, 71, 76, 79, 79, 84, 86, 88, 89, 89, 90, 91, 105, 111, 114, 124, 127, 131, 134, 136, 137, 138, 138, 139, 139, 140, 140, 141, 142, 144, 151, 154, 163, 181, 318, 321, 340, 354, 450, 455, 461, 463, 1230, 1230], "ζ = 1/4*": [16, 25, 33, 37, 38, 52, 53, 54, 63, 64, 66, 68, 70, 76, 79, 81, 82, 90, 90, 91, 93, 94, 96, 111, 114, 123, 127, 132, 133, 133, 137, 138, 138, 138, 139, 140, 140, 142, 143, 145, 153, 153, 205, 212, 319, 321, 344, 354, 451, 454, 462, 464, 1230, 1231], "ζ = 1/2": [30, 30, 47, 47, 48, 48, 52, 52, 60, 60, 71, 71, 73, 73, 74, 74, 88, 88, 91, 91, 95, 95, 97, 97, 116, 116, 130, 130, 133, 133, 137, 137, 137, 137, 139, 139, 142, 142, 146, 146, 156, 156, 241, 241, 320, 320, 350, 350, 453, 453, 464, 464, 1231, 1231]}, "(0, ζ, 0)": {"ζ = 0": [0, 0, 0, 31, 35, 45, 52, 55, 59, 61, 61, 71, 76, 79, 79, 84, 86, 88, 89, 89, 90, 91, 105, 111, 114, 124, 127, 131, 134, 136, 137, 138, 138, 139, 139, 140, 140, 141, 142, 144, 151, 154, 163, 181, 318, 321, 340, 354, 450, 455, 461, 463, 1230, 1230], "ζ = 1/4*": [11, 16, 24, 28, 41, 47, 48, 52, 56, 57, 68, 70, 71, 80, 81, 84, 85, 86, 88, 88, 91, 92, 106, 112, 113, 122, 129, 132, 134, 135, 137, 137, 138, 139, 139, 139, 140, 140, 142, 144, 151, 154, 168, 180, 318, 320, 341, 351, 451, 454, 463, 465, 1229, 1230], "ζ = 1/2": [21, 21, 32, 32, 45, 45, 49, 49, 55, 55, 64, 64, 79, 79, 83, 83, 85, 85, 87, 87, 92, 92, 110, 110, 117, 117, 131, 131, 134, 134, 138, 138, 138, 138, 139, 139, 140, 140, 144, 144, 152, 152, 175, 175, 319, 319, 345, 345, 452, 452, 466, 466, 1229, 1229]}, "(0, 0, ζ)": {"ζ = 0": [0, 0, 0, 31, 35, 45, 52, 55, 59, 61, 61, 71, 76, 79, 79, 84, 86, 88, 89, 89, 90, 91, 105, 111, 114, 124, 127, 131, 134, 136, 137, 138, 138, 139, 139, 140, 140, 141, 142, 144, 151, 154, 163, 181, 318, 321, 340, 354, 450, 455, 461, 463, 1230, 1230], "ζ = 1/4": [38, 48, 49, 52, 56, 56, 60, 67, 68, 69, 76, 78, 82, 83, 84, 86, 86, 87, 96, 97, 103, 107, 110, 115, 116, 120, 124, 129, 129, 131, 132, 134, 135, 137, 139, 142, 146, 147, 151, 156, 158, 165, 194, 205, 348, 352, 364, 375, 430, 433, 463, 467, 1230, 1232], "ζ = 1/2": [38, 41, 62, 67, 68, 71, 73, 77, 84, 84, 86, 87, 90, 90, 95, 96, 98, 98, 98, 99, 107, 109, 111, 112, 115, 116, 117, 121, 121, 124, 126, 130, 137, 138, 141, 148, 148, 148, 160, 162, 163, 166, 202, 210, 367, 373, 375, 383, 406, 412, 458, 468, 1238, 1239]}}, "density_of_states": {"bin_width_cm-1": 100, "percent_of_modes": [37, 41, 3, 7, 7, 0, 0, 0, 0, 0, 0, 0, 4]}, "mean_frequency_cm-1": 193, "mean_frequency_by_element_cm-1": {"La": 98, "Ge": 125, "C": 500}, "debye_temperature_of_the_mean_frequency_K": 371, "widest_gap_cm-1": 760, "branch_groups": [{"branches": 44, "range_cm-1": [0, 241], "kinetic_energy_percent": {"La": 68, "Ge": 27}}, {"branches": 4, "range_cm-1": [318, 388], "kinetic_energy_percent": {"C": 98}}, {"branches": 4, "range_cm-1": [406, 469], "kinetic_energy_percent": {"C": 97}}, {"branches": 2, "range_cm-1": [1229, 1244], "kinetic_energy_percent": {"C": 100}}], "zero_point_energy_meV_per_atom": 36.0, "vibrational_free_energy_meV_per_atom": {"50 K": 35, "100 K": 30, "200 K": 6, "298 K": -27, "600 K": -172, "1000 K": -423}, "vibrational_entropy_J_per_K_mol_atoms": {"50 K": 5.7, "100 K": 15.2, "200 K": 28.5, "298 K": 37.3, "600 K": 53.7, "1000 K": 66.1}, "isochoric_heat_capacity_J_per_K_mol_atoms": {"50 K": 10.1, "100 K": 16.9, "200 K": 21.1, "298 K": 22.6, "600 K": 24.1, "1000 K": 24.6}, "isochoric_specific_heat_at_298_K_J_per_g_K": 0.236, "mean_on_site_force_constant_N_per_m": {"La": 95, "Ge": 72, "C": 260}, "rms_displacement_along_one_axis_at_298_K_Å": {"La": 0.099, "Ge": 0.101, "C": 0.111}, "rms_displacement_along_one_axis_at_0_K_Å": {"La": 0.038, "Ge": 0.046, "C": 0.066}, "rms_displacement_by_axis_at_298_K_Å": {"La": {"a": 0.106, "b": 0.098, "c": 0.092}, "Ge": {"a": 0.106, "b": 0.109, "c": 0.086}, "C": {"a": 0.138, "b": 0.099, "c": 0.091}}}, "ground_state": {"method": "r²SCAN", "program": "dft", "energy_above_hull_meV_per_atom": 0, "magnetic_order": "antiferromagnetic"}, "notes_on_the_results": {"notes": ["Those differ slightly, which adds to the error of any difference between the runs, and can by itself fail a check.", "The zone's boundary is listed only where a wave doubles the cell. The softest mode there has 84% of its kinetic energy on La and 12% on Ge, and moves the atoms mostly along a.", "It's calculated as a metal, without LO–TO splitting, so if the real crystal has a gap, the top of each band of modes may be too low.", "The forces are those of its calculated antiferromagnetic order at 0 K.", "The remaining notes are on the crystal's structure and ground state.", "Its volume ends 6% smaller and its cell's a ends 7% shorter than in the measured structure from which it began, which is beyond the usual error."]}, "run_times": {"this_property": ["r²SCAN single point, 108 runs (spin-polarised): from 69 s (18 atoms, 128 k-points) to 27 min (72 atoms, 32 k-points) on 16 vCPUs, summing to 14 h.", "r²SCAN single point, 9 runs (36 atoms, 192 k-points, spin-polarised): 92 min to 2.5 h each on 16 vCPUs (Intel Xeon), summing to 17 h.", "phonopy, phonon spectrum and thermal properties from given force constants (18 atoms): 2 s on 4 vCPUs (AMD EPYC).", "phonopy, phonon density of states from given force constants (18 atoms): 2 s on 4 vCPUs (AMD EPYC).", "phonopy, phonon dispersion from given force constants (18 atoms): 2 s on 4 vCPUs (AMD EPYC).", "Together these used 488 vCPU-hours."]}}